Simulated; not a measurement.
{"formula": "ScZrRuPd", "space_group": "F-43m", "property": "Bader charges", "method": {"name": "r²SCAN, with Bader's analysis of the density", "program": "our DFT code", "known_error": "In our tests on over 100 crystals, our DFT code's and VASP's mean charges of an element differed by 0.01 e in the median, and by about 0.3 e at most, in perchlorates, where our DFT code's match a calculation with all the electrons."}, "notes": ["A Bader charge is not an oxidation state: in a salt it's usually smaller, and in an alloy it also counts how the atoms share the space.", "Our own script averages the atoms' charges, and gives any maximum of the density on a bond between two like atoms of a non-metal or metalloid to those atoms.", "Electrons between the atoms, as in an electride, count as an atom's unless the density has a maximum there."], "structure": {"cell": {"a": 6.54}, "sites": [["Sc", "4a", 0, 0, 0], ["Zr", "4b", 0.5, 0.5, 0.5], ["Ru", "4c", 0.25, 0.25, 0.25], ["Pd", "4d", 0.75, 0.75, 0.75]], "relaxed_in": "r²SCAN", "starting_structure": "a calculated one from the Alexandria database"}, "values": {"mean_charges_e": {"Sc": 1.55, "Zr": 1.55, "Ru": -1.7, "Pd": -1.4}, "mean_basin_volumes_Å3": {"Sc": 10.3, "Zr": 13.8, "Ru": 24.0, "Pd": 21.8}}, "ground_state": {"method": "r²SCAN", "program": "our DFT code", "energy_above_hull_meV_per_atom": 94, "magnetic_order": "none"}, "run_times": {"this_property": ["Our DFT code, r²SCAN single point with Bader charges (4 atoms, 15×15×15 k-mesh): 18 s on 4 vCPUs (Intel Xeon)."]}}